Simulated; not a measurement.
{"formula": "La4Ni2Au5", "space_group": "P2/m", "property": "Mössbauer parameters", "of": {"nucleus": "197Au"}, "method": {"name": "r²SCAN", "program": "dft", "known_error": "Those of linear gold(I) were 11 to 38% too small, and those of square-planar gold(III) up to 1.9 mm/s off, most of all where the measured one is near zero."}, "notes": ["Spin–orbit coupling is left out, which can move the gradients at and beside Au. In our tests it moved some heavy elements' by next to nothing, and Bi's in Bi₂Se₃ by over half.", "Where the asymmetry is near 1, the signs and Vzz's axis say little.", "The line was fitted to shifts from −1.47 to +2.45 mm/s, so one outside that range may be further off."], "structure": {"cell": {"a": 7.307, "b": 3.98, "c": 8.939, "beta": 90.41}, "sites": [["La", "2m", 0.2565, 0, 0.61], ["La", "2m", 0.2871, 0, 0.1461], ["Ni", "2n", 0.4494, 0.5, 0.3746], ["Au", "1b", 0, 0.5, 0], ["Au", "2n", 0.0884, 0.5, 0.3575], ["Au", "2n", 0.3607, 0.5, 0.8732]], "relaxed_in": "r²SCAN", "starting_structure": "a calculated one from the Alexandria database"}, "values": {"sites": {"Au1": {"isomer_shift_mm_per_s": null, "quadrupole_splitting_mm_per_s": -3.58, "Vzz_1e21_V_per_m2": -31.9, "asymmetry": 0.6, "Vzz_axis": "at 15° to its shortest bond (to Au)"}, "Au2": {"isomer_shift_mm_per_s": null, "quadrupole_splitting_mm_per_s": 2.37, "Vzz_1e21_V_per_m2": 20.1, "asymmetry": 0.84, "Vzz_axis": "along b"}, "Au3": {"isomer_shift_mm_per_s": null, "quadrupole_splitting_mm_per_s": -3.37, "Vzz_1e21_V_per_m2": -29.7, "asymmetry": 0.66, "Vzz_axis": "at 16° to its shortest bond (to Ni)"}}}, "ground_state": {"method": "r²SCAN", "program": "dft", "energy_above_hull_meV_per_atom": 53, "magnetic_order": "none"}, "notes_on_the_results": {"notes": ["The parameters are for atoms at rest. Velocities are for the γ ray of 77.3 keV. The splitting has the sign of eQVzz, for the ground level's tabulated quadrupole moment Q of +547 mb (Stone, IAEA, INDC(NDS)-0833, 2021). A site's number counts its element's sites in the structure's order.", "At Au1 the isomer shift comes out as +5.46 mm/s.", "At Au2 the isomer shift comes out as +6.82 mm/s.", "At Au3 the isomer shift comes out as +6.28 mm/s.", "By Löwdin's projections in the DFT code, Au1's d orbitals hold 9.67 electrons, and dxy + dx²−y² − (dxz + dyz)/2 − dz² is −0.01, with z along the axis of Vzz; Au2's d orbitals hold 9.62 electrons, and dxy + dx²−y² − (dxz + dyz)/2 − dz² is +0.01, with z along the axis of Vzz; Au3's d orbitals hold 9.62 electrons, and dxy + dx²−y² − (dxz + dyz)/2 − dz² is +0.02, with z along the axis of Vzz. These counts move charge from anions to cations, so they compare only between sites with like neighbours, and to about 0.03 electron. A positive imbalance makes Vzz more positive, but uneven p orbitals, which aren't counted, often outweigh it.", "The isomer shift is against a source in Pt, from the density at the nucleus by a straight line that is fitted to the measured shifts of 12 sites. It misses those by nearly a fifth of their range, so the shift isn't given as a value."]}, "run_times": {"this_property": ["r²SCAN single point with electric field gradients (11 atoms, 720 k-points): 32 s on 16 vCPUs (Intel Xeon).", "r²SCAN single point with electric field gradients on a coarser k-mesh as a check (11 atoms, 336 k-points): 65 s on 4 vCPUs (Intel Xeon).", "r²SCAN single point (11 atoms, 336 k-points): 30 s on 16 vCPUs (AMD EPYC).", "Together these used 21 vCPU-minutes."]}}